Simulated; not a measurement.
{"formula": "RbSrPuCl6", "space_group": "P-31c", "property": "Bader charges", "method": {"name": "r²SCAN+U (U = 1 eV on Pu), with Bader's analysis of the density", "program": "our DFT code", "known_error": "In our tests on over 100 crystals, our DFT code's and VASP's mean charges of an element differed by 0.01 e in the median, and by about 0.3 e at most, in perchlorates, where our DFT code's match a calculation with all the electrons."}, "notes": ["A Bader charge is not an oxidation state: in a salt it's usually smaller, and in an alloy it also counts how the atoms share the space.", "Our own script averages the atoms' charges, and gives any maximum of the density on a bond between two like atoms of a non-metal or metalloid to those atoms.", "The values leave out spin–orbit coupling.", "The remaining notes are on the crystal's structure and ground state.", "With spin–orbit coupling a gap in r²SCAN+U is usually too narrow, so it needn't be nearer the real one than the gap without.", "r²SCAN+U can choose the wrong magnetic order, or give one to a crystal that really has none."], "caution": "The crystal's structure or ground state is in some doubt; see the notes after the results.", "values": {"mean_charges_e": {"Rb": 0.9, "Sr": 1.64, "Pu": 2.07, "Cl": -0.77}, "mean_basin_volumes_Å3": {"Rb": 30.0, "Sr": 19.2, "Pu": 20.6, "Cl": 38.1}}, "structure": {"cell": {"a": 7.469, "c": 13.523}, "sites": [["Rb", "2b", 0, 0, 0], ["Sr", "2c", "1/3", "2/3", 0.25], ["Pu", "2d", "2/3", "1/3", 0.25], ["Cl", "12i", 0.0157, 0.3759, 0.6373]], "relaxed_in": "r²SCAN+U (U = 1 eV on Pu)", "starting_structure": "a calculated one from the Alexandria database"}, "ground_state": {"method": "r²SCAN+U", "program": "our DFT code", "energy_above_hull_meV_per_atom": 41, "magnetic_order": "ferromagnetic", "kind_of_order_is_decided_in_this_method": false}, "notes_on_the_results": {"notes": ["The basins leave out 9% of the cell, where the density is under 0.001 electrons per bohr³.", "The remaining notes are on the crystal's structure and ground state.", "The ground state's moments on plutonium are the spins alone, without the orbital moments that spin–orbit coupling brings. The real moments on plutonium, and their order, may be quite different, or they may vanish.", "The magnetic order is undecided, since the lowest states are too close to rank with confidence. The spins lie 7.5 Å or more apart and hardly couple, so they would be paramagnetic at all but the lowest temperatures.", "An order of the f orbitals strains the crystal by up to 0.3% and shifts atoms by up to 0.03 Å, which is averaged out in the structure that is given."]}, "run_times": {"this_property": ["Our DFT code, r²SCAN+U single point with Bader charges (18 atoms, 60 k-points, spin-polarised): 73 s on 16 vCPUs (Intel Xeon)."]}}